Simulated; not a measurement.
{"formula": "Ti4RhAu", "space_group": "P4/mmm", "property": "relaxed structure and formation energy", "method": {"name": "r²SCAN", "program": "our DFT code", "known_error": "On alloys and other crystals with few anions or none in our tests, it missed measured formation enthalpies by 0.05 eV per atom and volumes by 1.5% on average. Its competing phases and elements may have used any of our builds. Put on one zero, their energies agreed within 0.13 meV per atom in nine of ten, but about one magnetic run in fifty ended in another state."}, "notes": ["A learned potential took the relaxation's first steps, and DFT finished it. No distortion of lower symmetry was looked for, except any that an order of spins or orbitals brings, so the crystal may be unstable against one.", "The values with spin–orbit coupling rest on a further run, with no atom moved. All the others leave it out. In our tests on six compounds, our DFT code and VASP differed by 0.01 eV per atom on average in the coupling's effect on the formation energy.", "The hull is built from a list of measured and predicted phases of these elements, in the same method. Most of those were relaxed by a learned potential and then loosely by DFT, which in a few left the potential's cell as it was.", "In our tests the cohesive energies of 22 transition metals missed by 0.4 eV per atom on average, and a compound carries its elements' errors in proportion.", "The states at the Fermi level are averaged over about 0.1 eV.", "A label such as Ti1 counts that element's sites, in the structure's order.", "The formation energy is relative to ω-Ti (lower in r²SCAN than its usual form), fcc Rh and fcc Au.", "Our list of phases has no other structure of this formula, so none was compared."], "values": {"formation_energy_eV_per_atom": -0.512, "energy_above_hull_meV_per_atom": 30, "cohesive_energy_eV_per_atom": 5.11, "band_gap_eV": 0.0, "states_at_fermi_level_per_eV_per_atom": 0.49, "unenhanced_sommerfeld_coefficient_mJ_per_K2_per_mol_of_atoms": 1.16, "density_g_per_cm3": 8.43, "volume_Å3_per_atom": 16.13, "magnetic_order": "none", "formation_energy_with_spin_orbit_eV_per_atom": -0.523, "band_gap_with_spin_orbit_eV": 0.0, "states_at_fermi_level_with_spin_orbit_per_eV_per_atom": 0.49, "dimensions_of_bonding": 3, "is_polar": false, "nearest_neighbours_Å": {"Ti–Rh": 2.68, "Ti–Ti": 2.79, "Ti–Au": 2.84}, "neighbours": {"Ti1": "8 Ti (4 at 2.79 and 4 at 3.04 Å) and 4 Au at 2.84 Å", "Ti2": "4 Rh at 2.68 Å and 9 Ti (4 at 2.79, 4 at 3.04 and 1 at 3.19 Å)", "Rh": "8 Ti at 2.68 Å and 4 Rh at 3.04 Å", "Au": "8 Ti at 2.84 Å and 4 Au at 3.04 Å [cuboctahedron]"}, "lowest_mixture_of_other_formulas": [{"formula": "Ti2Rh", "space_group": "I4/mmm", "share_of_atoms": 0.5, "formation_energy_eV_per_atom": -0.667, "structure_is_from": "the Materials Project"}, {"formula": "Ti3Au", "space_group": "Pm-3n", "share_of_atoms": 0.333, "formation_energy_eV_per_atom": -0.387, "structure_is_from": "the Materials Project"}, {"formula": "TiAu", "space_group": "Pmma", "share_of_atoms": 0.167, "formation_energy_eV_per_atom": -0.478, "structure_is_from": "the Materials Project"}], "energy_above_that_mixture_meV_per_atom": 30}, "structure": {"cell": {"a": 3.041, "c": 10.465}, "sites": [["Ti", "2g", 0, 0, 0.3228], ["Ti", "2h", 0.5, 0.5, 0.1524], ["Rh", "1a", 0, 0, 0], ["Au", "1d", 0.5, 0.5, 0.5]], "relaxed_in": "r²SCAN", "before_relaxation": {"source": "a calculated one, made by putting other elements into a structure from the Materials Project or the Crystallography Open Database and relaxing it with the learned potential PET-OMat", "space_group": "P4/mmm", "cell": {"a": 3.039, "c": 10.637}, "sites": [["Ti", "2g", 0, 0, 0.3217], ["Ti", "2h", 0.5, 0.5, 0.1524], ["Rh", "1a", 0, 0, 0], ["Au", "1d", 0.5, 0.5, 0.5]]}}, "notes_on_the_results": {"notes": ["No lower state came from starting with parallel or opposed spins."]}, "run_times": {"relaxation_and_ground_state": ["The learned potential PET-MAD, first guess at the structure, which DFT may not use (6 atoms): 11 s on 4 vCPUs (AMD EPYC).", "Our DFT code, r²SCAN single point, 13 runs: from 6 s (6 atoms, 128 k-points, spin-polarised) to 36 s (12 atoms, 200 k-points, spin-polarised, light settings) on 4 vCPUs, summing to 3.2 min.", "Our DFT code, r²SCAN relaxation (6 atoms, 392 k-points, 6 steps): 11 s on 4 vCPUs (AMD EPYC).", "Our DFT code, r²SCAN single point with band energies (6 atoms, 486 k-points, bands at 207 k-points): 24 s on 4 vCPUs (Intel Xeon).", "Our DFT code, r²SCAN single point with density of states (6 atoms, 200 k-points, 1,600-point k-mesh for the density of states): 9 s on 4 vCPUs (AMD EPYC).", "Our DFT code, r²SCAN+SOC single point with density of states (6 atoms, 200 k-points, 1,600-point k-mesh for the density of states): 13 s on 16 vCPUs (Intel Xeon).", "Together these used 20 vCPU-minutes."]}}